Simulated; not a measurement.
{"formula": "K2SrCdF6", "space_group": "P2_1/c", "property": "refractive index and optical absorption", "method": {"name": "r²SCAN by independent particles, moved to HSE06's gap, without excitons, local fields, phonons or spin–orbit coupling", "program": "dft", "known_error": "In our tests on 54 crystals with direct gaps over 1.2 eV, it missed the refractive index measured below the gap by 3% on average, while Abbe numbers were about a quarter too high, and absorption near the edge was often only half the measured."}, "notes": ["The onsets rest on HSE06's gap, which is too narrow in such halides, and leave out excitons, which lower a real edge and so take back part of that error. In our tests on five, that gap lay from 1.5 eV under the measured edge of absorption to 0.3 above it.", "The remaining notes are on the crystal's structure and ground state.", "The gap of a halide in r²SCAN is typically 25 to 35% too narrow, by our tests."], "values": {"refractive_index_at_long_wavelengths": 1.44, "electronic_permittivity": 2.06, "refractive_index_at_589_nm": 1.44, "birefringence_at_long_wavelengths": 0.002, "birefringence_at_589_nm": 0.003, "abbe_number": 89, "onset_of_direct_absorption_at_1_per_μm_eV": 7.59, "onset_above_band_gap_eV": 0.57, "onset_of_direct_absorption_at_10_per_μm_eV": 8.26, "direct_absorption_at_589_nm_per_μm": 0, "efficiency_of_an_ideal_solar_cell_0.5_μm_thick_by_direct_absorption_percent": 0.0}, "structure": {"cell": {"a": 6.199, "b": 6.395, "c": 10.738, "beta": 124.7}, "sites": [["K", "4e", 0.2673, 0.0525, 0.7503], ["Sr", "2a", 0, 0, 0], ["Cd", "2d", 0.5, 0, 0.5], ["F", "4e", 0.1569, 0.0419, 0.2601], ["F", "4e", 0.2678, 0.6988, 0.054], ["F", "4e", 0.3623, 0.215, 0.057]], "relaxed_in": "r²SCAN", "starting_structure": "a calculated one from the Alexandria database"}, "ground_state": {"method": "r²SCAN", "program": "dft", "energy_above_hull_meV_per_atom": 34, "magnetic_order": "none"}, "notes_on_the_results": {"notes": ["Every transition is moved up by 1.37 eV, which makes the least direct gap 7.29 eV, as in HSE06. The band gap in HSE06 is 7.02 eV, and without phonons nothing is absorbed between the two.", "The transition across r²SCAN's least direct gap, at Γ, is forbidden or nearly so: its Kane energy 2|p|²/m is under 0.01 eV. The first transition at that point whose mean Kane energy is 1 eV or more lies 0.59 eV higher.", "The polarisations' onsets lie close together: their spread, from where one reaches 1 per μm to where all do, is 0.03 eV.", "Up to 14 eV, the mean ε₂, smoothed by 0.1 eV, has peaks of 1.4 at 9.5 eV, 0.94 at 10.4 eV and 2.3 at 12.0 eV."]}, "run_times": {"this_property": ["HSE06 single point with band energies (20 atoms, 18 k-points, bands at 7 k-points): 34 s on 16 vCPUs (Intel Xeon).", "r²SCAN single point with independent-particle optics (20 atoms, 60 k-points, 175 bands, k·p interpolation between the k-points): 2.0 min on 4 vCPUs (Intel Xeon).", "r²SCAN single point with independent-particle optics (20 atoms, 60 k-points, 1 k-point for the optics, 57 empty bands): 20 s on 4 vCPUs (AMD EPYC).", "Together these used 19 vCPU-minutes."]}}